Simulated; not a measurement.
{"film": "amorphous In–Ga–Zn oxide (In:Ga:Zn = 2:3:1)", "defect": "one added H", "series": "Added H atoms in amorphous In–Ga–Zn oxide (In:Ga:Zn = 2:3:1), from site to site", "method": "Plane-wave PAW DFT in our DFT code, at the one k-point (¼, ¼, ¼) and at the film's own fixed lattice. r²SCAN found the structures, with the middle of a smooth cutoff at 330 eV in the searches and then at 540 eV. HSE06, DD-PBE0 and HISS are single points at those structures, at 510 eV. DD-PBE0 has 1/ε∞ = 0.282 of exact exchange, by the film's calculated ε∞, and HISS is a double range-separated hybrid. An even number of electrons was relaxed without spin, and then tested for a lower magnetic state in r²SCAN, but in the hybrids only at saddles with a narrow gap. \"HSE06, relaxed\" is no single point, but has each structure converged again in HSE06. At each charge DFT relaxed starting structures about the site, and for a full shell that stayed there a learned potential proposed more. The lowest form at the site was taken, which needn't be the lowest in the cell. Where hops were searched, it then settled, step by step, into any lower minimum that it reaches with its electrons kept, either over less than 0.2 eV or, if that minimum is no hop away, by a way no higher than its lowest hop. Values are for the settled form unless they say otherwise. H was searched throughout one sphere, of radius 3.5 Å about an O, so its forms lie at different places. At +1 it's a hydroxyl. At −1 it was searched as H⁻ on metal, and separately as a hydroxyl beside two electrons that metals trap within 4.2 Å of the H, and a level takes the lower of those in each method unless it says otherwise. That second search mostly began by drawing two metals together as the O between them made way. It had no learned potential, hops or settling, so how fast its form arises is unknown, and charge 0 wasn't started from it. A formation energy has the Fermi level at the conduction edge, counts O from ½O₂ and H from ½H₂ at rest, and has Kumagai and Oba's correction for a charge's images. A level (q/q′) is the Fermi level at which those charges tie. Levels are counted from the same method's conduction edge in the perfect cell, with its atoms at rest, so a negative one is in the gap and a positive one in the band. That edge is at Γ, from a 2×2×2 mesh. Electrons that spread over more than a quarter of the atoms are the band's, and give no value. Atoms' shares and charges, lengths and harmonic wavenumbers are r²SCAN's. A free energy adds the ideal gas and three modes for each atom that comes or goes, and no other change in the film's vibrations or edges. To see whether the glass itself had relaxed, each full shell's form was undone, with any missing O put back in the best of up to 25 holes. A form one hop away wasn't, and may include such a gain. It's the end of one of the lowest few hops, and others may end lower. In, Ga and Zn count as bonded to O within 2.65, 2.35 and 2.5 Å, and to H within 2.45, 2.2 and 2.25. A bond to O is broken or made if it passes that by 0.15 Å on both sides. Coordinates are in Å from the O, the vacant site, the H or the middle of two H.", "film's_making": "The film is modelled by 8 cubic, periodic and stoichiometric cells of 174 atoms, with no surface and no hydrogen of their own. A learned potential cooled each from a melt, at 10 K/ps from 1,900 to 700 K, at no pressure. r²SCAN relaxed the cells to zero pressure, though a cube keeps a shear stress of about 1 GPa, and aged them: it put a vacancy (neutral, and +2) or a proton at each O, or a hydride beside each metal atom, relaxed, undid that and relaxed again, and kept any form that was over 0.04 eV lower with no O–O or metal–metal bond. A wider search can still find lower ones. A sputtered or ALD film isn't made so, and its structure may differ.", "known_errors": "At 34 sites r²SCAN's search was repeated with twice the effort and another seed. Of their 60 forms, 49 kept their energy within 0.05 eV. Seven came out lower, by up to 0.4 eV (about 30% of r²SCAN's gap), and four higher, by up to 0.75. Forms in five compositions were relaxed again in cells eight times as large, in r²SCAN at the lower cutoff and with no new search. Some bare vacancies then gave their electrons to the band, and fell by 0.4 to 1.5 eV (30% of r²SCAN's gap or more), so the small cell can hold forms that a film wouldn't. They were all three neutral ones whose filled level lay within 0.3 eV of the conduction edge, three of 13 from there to 0.7, and seven of nine at +1 within 0.6, but none of 13 deeper forms. With electrons kept at the defect, 39 levels moved by 0.05 eV (root mean square; 4% of that gap), and 81 formation energies by 0.06, but 20 others, in which more than five atoms move over 0.5 Å, by 0.18 (15%). At the same structures, 16 r²SCAN levels differed in VASP by 0.04 eV, and 40 formation energies by 0.07 (root mean squares; 3 and 5% of the gap). From each method's conduction edge, 29 levels lay on average 0.57 eV higher in r²SCAN than in the RPA with G₀W₀'s edge, and 0.40 higher in HSE06 (19 and 14% of G₀W₀'s gap). DD-PBE0's and HISS's differed from the RPA's by 2 and 5% of it (root mean squares), though their gaps are 17% wider. Those tests were made before the hydroxyl was searched at −1. With about twice the starts its energy stayed within 0.05 eV at 17 of 24 sites, fell at six, by up to 0.3 eV (about 25% of r²SCAN's gap), and rose at one, by 0.4. A site then also starts from the whole cell's other minima, which lowered about one in eight, by a median of 0.3 eV and up to 1.2. Others may be missed by as much. In cells eight times as large, 20 forms with two electrons trapped beside one H were relaxed again too. Five of the nine whose filled level lay over r²SCAN's conduction edge or within 0.3 eV of it gave them to the band, but none of 11 deeper ones. With their electrons kept, their levels moved by 0.05 eV (root mean square; 3% of r²SCAN's gap). With the hydroxyl, 13 r²SCAN levels differed in VASP by 0.02 eV (2% of the gap), and 11 lay on average 0.57 eV over the RPA's, HSE06's 0.36 over, DD-PBE0's 0.04 under and HISS's 0.06 over (19, 12, 1 and 2% of G₀W₀'s gap). The correction for images puts its whole charge at the H, which by a model of two point charges lowers its level by about 0.02 eV.", "lab_check": "We found no measured thermodynamic level or formation energy of this defect in an amorphous film, so those and their trends with composition are unchecked. r²SCAN and HSE06 make H a shallow donor in crystalline ZnO, In₂O₃ and β-Ga₂O₃, as H or muonium is observed to be, while DD-PBE0 and HISS put its (+1/−1) level 0.3 eV under β-Ga₂O₃'s conduction edge. In dense amorphous InGaZnO₄ each method makes the lowest H⁺ stabler than the lowest H⁻ up to the conduction edge, in all eight cells, and in HSE06 no neutral atom was stable at any of 58 sites, as measured carriers and muons imply. A hydroxyl beside two trapped electrons, which was searched after that check, is stabler than the cell's lowest H⁺ at the edge in one of them in DD-PBE0 and HISS, and in none in r²SCAN or HSE06. With no bar set, H⁻'s filled level there (at the 50 or so sites where it stood out from the valence band) was on average 27% shallower in HSE06 than a measured state that grows with H but may be OH's, and 3 to 6% deeper in HISS and DD-PBE0. Five of hydrogen's harmonic wavenumbers in crystalline ZnO and In₂O₃ were 5.3% from measured ones in r²SCAN (root mean square, with the stretches' anharmonicity taken out), which just misses our bar of 5%. HSE06's gap of amorphous InGaZnO₄ is 21% under measured ones, and DD-PBE0's and HISS's are 8 to 9% over.", "cell": {"atoms": "In24 Ga36 Zn12 O102", "side_Å": 12.98, "film's_density_g/cm³": 5.81}, "site": "cell 7, site 124, an O that was chosen at random, apart from its cell's others", "cell's_gap_eV": {"r²SCAN": 1.61, "HSE06": 2.69, "DD-PBE0": 3.7, "HISS": 3.66, "HSE06, relaxed": 2.75}, "calculated_static_permittivity_in_the_correction": 12.9, "charges": [{"charge": "+1", "starting_structures": "61, of which 13 went to another place or bonding", "hydrogen_is": "a hydroxyl", "hydrogen": [{"nearest_O_Å": 0.978, "next_O_Å": 2.08, "between_those_O_Å": 3.01, "nearest_O's_metals": "Ga at 1.88 Å (4 O), In at 2.22 Å (5 O)", "Bader_charge_e": 0.59}], "from_the_chosen_site_Å": 4.21, "film's_change": {"furthest_move": "O by 1.05 Å", "move_over_0.5_Å": "1 O and 1 In", "bonds_broken": "1 Ga–O", "bonds_made": "1 In–O"}, "atoms_within_3.5_Å_xyz": "H 0.00 0.00 0.00; O 0.72 -0.53 -0.39; O -1.63 0.47 1.21; Ga 0.84 -1.98 0.81; Zn -0.04 0.62 2.44; In 0.92 0.42 -2.38; O -0.84 2.18 -1.23; O 0.46 -1.20 2.36; Ga -2.81 -0.78 0.47; O -0.89 -0.50 -2.81; O 1.33 1.91 2.05; In -2.01 2.46 0.49; Zn -2.05 1.01 -2.29", "H's_wavenumbers_cm⁻¹": [3509, 1140, 620], "formation_energy_eV": {"r²SCAN": -0.71, "HSE06": -0.58, "DD-PBE0": -0.18, "HISS": -0.33, "HSE06, relaxed": -0.51}, "of_which_the_images'_correction_in_r²SCAN_eV": 0.11, "a_lower_form_one_hop_away": {"hop": "the proton moves to another O", "barrier_in_r²SCAN_eV": 0.67, "formation_energy_eV": {"r²SCAN": -0.98, "HSE06": -0.78, "DD-PBE0": -0.37, "HISS": -0.43, "HSE06, relaxed": -0.72}}}, {"charge": "0", "searched_without": "any start from the hydroxyl beside trapped electrons, which with one electron may be a form too, and the lowest", "starting_structures": "2, of which 2 gave electrons to the conduction band", "no_form": "r²SCAN found none here, and the hybrids weren't tried."}, {"charge": "−1", "searched_as": "H⁻ on metal", "starting_structures": "45, of which 12 went to another place or bonding and 7 gave electrons to the conduction band", "hydrogen_is": "H on metal", "hydrogen": [{"nearest_O_Å": 2.386, "its_metals": "In at 1.86 Å (4 O), In at 1.96 Å (5 O)", "Bader_charge_e": -0.46}], "from_the_chosen_site_Å": 2.4, "film's_change": {"furthest_move": "O by 1.50 Å", "move_over_0.5_Å": "7 O and 2 Ga", "bonds_broken": "3 In–O and 2 Ga–O", "bonds_made": "2 In–O, 2 Ga–O and 2 Zn–O"}, "atoms_within_3.5_Å_xyz": "H 0.00 0.00 0.00; In -0.93 -1.59 0.27; In 0.41 1.81 0.61; O 2.09 0.44 1.06; O -1.82 -0.99 -1.52; O -1.58 2.07 -0.24; O -2.14 -0.50 1.59; Ga -2.16 0.82 -1.46; O 0.71 -2.39 1.25; O 1.34 2.24 -1.28; O 2.25 -1.48 -1.46; In 2.90 0.50 -0.93; Zn -1.14 0.39 2.94; In 1.88 -1.18 2.44; O -0.81 2.22 2.44", "H's_wavenumbers_cm⁻¹": [1582, 827, 650], "highest_filled_Kohn–Sham_level_with_over_8%_on_H,_where_near_or_over_the_valence_edge_eV": {"r²SCAN": -1.41, "HSE06": -2.29, "DD-PBE0": -3.26, "HISS": -3.1, "HSE06, relaxed": -2.36}, "formation_energy_eV": {"r²SCAN": 1.5, "HSE06": 1.15, "DD-PBE0": 0.66, "HISS": 0.52, "HSE06, relaxed": 1.1}, "of_which_the_images'_correction_in_r²SCAN_eV": 0.14}, {"charge": "−1", "searched_as": "a hydroxyl beside two trapped electrons", "starting_structures": "95, of which 41 gave electrons to the conduction band, 14 went to another place or bonding and 4 trapped their charge elsewhere in the film. The structure given was relaxed from a minimum of another search in this cell", "hydrogen_is": "a hydroxyl", "hydrogen": [{"nearest_O_Å": 0.974, "next_O_Å": 1.89, "between_those_O_Å": 2.82, "nearest_O's_metals": "Ga at 2.11 Å (5 O), In at 2.16 Å (6 O)", "Bader_charge_e": 0.59}], "trapped_electrons": {"of_the_highest_filled_level": "Ga with 3 O has 18% (and gains 0.64 e), Zn with 3 O has 14% (and gains 0.37 e), Zn with 4 O has 11% (and gains 0.23 e)", "closest_of_those_metals": "Ga–Zn at 2.50 Å, against 3.16 in the perfect film"}, "from_the_chosen_site_Å": 2.6, "film's_change": {"furthest_move": "O by 2.77 Å", "move_over_0.5_Å": "4 O and 2 Ga", "bonds_broken": "2 In–O, 1 Ga–O and 2 Zn–O", "bonds_made": "2 In–O and 1 Ga–O"}, "atoms_within_3.5_Å_xyz": "H 0.00 0.00 0.00; O 0.18 -0.82 -0.50; O -0.34 1.14 1.47; Zn -1.60 -0.40 1.83; Ga 1.52 1.25 1.53; In -0.78 -0.45 -2.39; Ga 1.87 -1.83 0.27; O 2.14 -0.48 1.54; Ga -1.13 -2.47 0.53; O 0.35 1.53 -2.45; O 2.26 1.88 -0.05; O -2.18 -1.88 -0.98; O 2.72 -1.10 -1.23; O -2.33 1.41 -1.71; O 0.69 -3.16 0.66; Zn 0.82 3.19 -1.11", "H's_wavenumbers_cm⁻¹": [3529, 1022, 709], "trapped_electrons'_Kohn–Sham_level_eV": {"r²SCAN": -0.57, "HSE06": -1.23, "DD-PBE0": -2.14, "HISS": -1.82, "HSE06, relaxed": -1.31}, "formation_energy_eV": {"r²SCAN": 0.79, "HSE06": 0.64, "DD-PBE0": 0.24, "HISS": 0.43, "HSE06, relaxed": 0.59}, "of_which_the_images'_correction_in_r²SCAN_eV": 0.06, "relaxed_at_+1,_in_r²SCAN_at_the_lower_cutoff": {"over_the_form_given_at_+1_eV": 1.21, "film's_furthest_atom_from_its_first_place_Å": 3.08}}], "level_(+1/−1)_from_the_conduction_edge_eV": {"r²SCAN": 0.75, "HSE06": 0.61, "DD-PBE0": 0.21, "HISS": 0.38, "HSE06, relaxed": 0.55}, "that_level_with_each_form_at_−1_eV": {"searched as H⁻ on metal": {"r²SCAN": 1.1, "HSE06": 0.87, "DD-PBE0": 0.42, "HISS": 0.42, "HSE06, relaxed": 0.8}, "searched as a hydroxyl beside two trapped electrons": {"r²SCAN": 0.75, "HSE06": 0.61, "DD-PBE0": 0.21, "HISS": 0.38, "HSE06, relaxed": 0.55}}, "that_level_with_the_lower_forms_one_hop_away_eV": {"r²SCAN": 0.89, "HSE06": 0.71, "DD-PBE0": 0.3, "HISS": 0.43, "HSE06, relaxed": 0.65}, "stable_charge_at_the_conduction_edge,_before_any_hop": {"r²SCAN": "+1", "HSE06": "+1", "DD-PBE0": "+1", "HISS": "+1", "HSE06, relaxed": "+1"}, "those_methods_agree_on_it": true, "notes": ["At charge +1, it settled outside the places or the bonding that were searched, and the values are for where it went.", "In the first form at −1, the film doesn't go back once the defect is undone, but in r²SCAN stays 0.61 eV over where it began.", "HSE06's relaxation of the perfect film moved an atom by 0.5 Å, so its formation energies may include a change of the film's own.", "In the second form at −1, the film doesn't go back once the defect is undone, but in r²SCAN stays 0.99 eV over where it began."], "note_on_the_runs": "A run of rough relaxations has up to four, with the time of all and the steps of the longest.", "run_times": ["rough r²SCAN relaxations of a search, in our DFT code, 28 runs (175 atoms): 93 to 405 s each on 8 vCPUs (AMD EPYC).", "relaxations with a learned potential, and not DFT, 2 runs (175 atoms): 3 to 4 s each on one shared H100.", "rough r²SCAN relaxations of a search, in our DFT code, 32 runs (174 to 175 atoms): 95 to 3,197 s each on 4 vCPUs (AMD EPYC, Intel Xeon).", "r²SCAN relaxation and single point, in our DFT code, 5 runs (174 to 175 atoms): 176 to 274 s each on 8 vCPUs (AMD EPYC, Intel Xeon).", "single points in HSE06, DD-PBE0, HISS, with the search for lower states, in our DFT code, 3 runs (175 atoms): 48 to 56 s each on one H100.", "HSE06 relaxation and single point, in our DFT code, 3 runs (175 atoms): 27 to 42 s each on one H100.", "r²SCAN force constants by finite differences, in our DFT code, 3 runs (175 atoms): 303 to 394 s each on 8 vCPUs (AMD EPYC, Intel Xeon).", "the molecule H₂ in each method, in our DFT code (2 atoms): 59 s on one H200.", "rough r²SCAN relaxations of a search, in our DFT code (174 atoms): 10 s on one H200.", "r²SCAN relaxation and single point, in our DFT code (174 atoms): 14 s on one H200.", "single points in HSE06, DD-PBE0, HISS, with the search for lower states, in our DFT code (174 atoms): 54 s on one H200.", "HSE06 relaxation and single point, in our DFT code (174 atoms): 26 s on one H200.", "single points in r²SCAN, HSE06, DD-PBE0, HISS, with the search for lower states, in our DFT code (174 atoms): 125 s on one H200.", "single points in HSE06, with the search for lower states, in our DFT code (174 atoms): 35 s on one H200."]}